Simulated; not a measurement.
{"formula": "La6PSe5", "space_group": "C2/m", "property": "relaxed structure and formation energy", "method": {"name": "r²SCAN+rVV10", "program": "dft"}, "notes": ["A learned potential took the relaxation's first steps, and DFT finished it. No distortion of lower symmetry was looked for, except any that an order of spins or orbitals brings, so the crystal may be unstable against one.", "The hull is built from a list of measured and predicted phases of these elements, in the same method. Most of those were relaxed by a learned potential and then loosely by DFT, which in a few left the potential's cell as it was.", "The states at the Fermi level are averaged over about 0.1 eV.", "A label such as La1 counts that element's sites, in the structure's order.", "The formation energy is relative to double hcp La, black P (measured enthalpies usually start from red P or else from white P, which lies higher) and trigonal Se.", "Our list of phases has no other structure of this formula, so none was compared."], "values": {"formation_energy_eV_per_atom": -2.236, "energy_above_hull_meV_per_atom": 0, "cohesive_energy_eV_per_atom": 5.77, "band_gap_eV": 0.0, "states_at_fermi_level_per_eV_per_atom": 0.51, "unenhanced_sommerfeld_coefficient_mJ_per_K2_per_mol_of_atoms": 1.2, "density_g_per_cm3": 6.22, "volume_Å3_per_atom": 28.03, "magnetic_order": "none", "dimensions_of_bonding": 3, "is_polar": false, "nearest_neighbours_Å": {"La–P": 2.94, "La–Se": 3.04}, "neighbours": {"La1": "1 P at 2.94 Å and 5 Se (2 at 3.04, 2 at 3.06 and 1 at 3.13 Å) [LaPSe₅ octahedron]", "La2": "1 P at 2.94 Å and 5 Se (3 at 3.04, 1 at 3.05 and 1 at 3.11 Å) [LaPSe₅ octahedron]", "P": "6 La at 2.94 Å", "Se1": "6 La (4 at 3.04 and 2 at 3.13 Å)", "Se2": "6 La (4 at 3.04 and 2 at 3.05 Å)", "Se3": "6 La (2 at 3.04, 2 at 3.06 and 2 at 3.11 Å)"}, "lowest_mixture_of_other_formulas": [{"formula": "La4PSe3", "space_group": "Cmmm", "share_of_atoms": 0.667, "formation_energy_eV_per_atom": -2.21, "structure_is_from": "OQMD"}, {"formula": "LaSe", "space_group": "Fm-3m", "share_of_atoms": 0.333, "formation_energy_eV_per_atom": -2.274, "structure_is_from": "the Materials Project"}], "energy_above_that_mixture_meV_per_atom": -5}, "structure": {"cell": {"a": 7.444, "b": 12.905, "c": 7.43, "beta": 109.5}, "sites": [["La", "4i", 0.2416, 0, 0.7574], ["La", "8j", 0.242, 0.1609, 0.242], ["P", "2a", 0, 0, 0], ["Se", "2d", 0, 0.5, 0.5], ["Se", "4g", 0, 0.3334, 0], ["Se", "4h", 0, 0.1694, 0.5]], "relaxed_in": "r²SCAN+rVV10", "before_relaxation": {"source": "a calculated one from the Alexandria database", "space_group": "C2/m", "cell": {"a": 7.462, "b": 12.931, "c": 7.468, "beta": 109.43}, "sites": [["La", "4i", 0.2411, 0, 0.7574], ["La", "8j", 0.2415, 0.1609, 0.2416], ["P", "2a", 0, 0, 0], ["Se", "2d", 0, 0.5, 0.5], ["Se", "4g", 0, 0.3336, 0], ["Se", "4h", 0, 0.1696, 0.5]]}}, "notes_on_the_results": {"notes": ["Through its 1 P and 5 Se, each La shares edges with 12 La, and corners with 6 La (La–P/Se–La 176 to 180°).", "The relaxed crystal is itself among the listed phases, one from Alexandria.", "No lower state came from starting with parallel or opposed spins."], "on_the_method": {"known_error": "On compounds with a large volume per atom in our tests, it missed measured formation enthalpies by 0.06 eV per atom and volumes by 1.7% on average. Its competing phases and elements may have used any of our builds. Put on one zero, their energies agreed within 0.13 meV per atom in nine of ten, but about one magnetic run in fifty ended in another state."}}, "run_times": {"relaxation_and_ground_state": ["The learned potential PET-MAD, first guess at the structure, which DFT may not use (12 atoms): 10 s on 4 vCPUs (AMD EPYC).", "r²SCAN+rVV10 single point (12 atoms, 3×3×3 k-mesh, spin-polarised): 17 s on 4 vCPUs (AMD EPYC).", "r²SCAN+rVV10 single point, 10 runs: from 8 s (12 atoms, 96 k-points, light settings) to 17 s (24 atoms, 48 k-points, spin-polarised, light settings) on 16 vCPUs (AMD EPYC), summing to 2.3 min.", "r²SCAN+rVV10 relaxation (12 atoms, 5×5×5 k-mesh, 4 steps): 14 s on 16 vCPUs (AMD EPYC).", "r²SCAN+rVV10 single point with band energies (12 atoms, 135 k-points, bands at 211 k-points): 26 s on 16 vCPUs (AMD EPYC).", "Together these used 49 vCPU-minutes."]}}